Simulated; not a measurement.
{"formula": "K3Pa2NpN6", "space_group": "C2/m", "property": "band gap", "method": {"name": "HSE06, without phonons or spin–orbit coupling", "program": "dft", "known_error": "We have no test on such magnets, and in our tests on four magnetic dioxides of actinides HSE06 missed the measured gap by 0.3 eV on average."}, "notes": ["Whether the gap is direct is judged in the zone of the magnetic cell, which is twice as large as the crystal's primitive cell and folds its bands.", "Spin–orbit coupling, which is left out, splits a partly filled f shell, and may change this gap markedly.", "The remaining notes are on the crystal's structure and ground state.", "Few compounds of Pa have been made, so a missing competing phase is likelier than usual.", "A partly filled 5f shell has several states in r²SCAN, and a calculation can end in one that is up to 0.1 eV per atom above the lowest, with another gap and another ranking of the magnetic orders.", "The ground state's moments on neptunium are the spins alone, without the orbital moments that spin–orbit coupling brings. The real moments on neptunium, and their order, may be quite different, or they may vanish.", "r²SCAN puts the filled 5f levels of neptunium too high and the empty ones too low, so the real gap may be much wider than r²SCAN's.", "r²SCAN can choose the wrong magnetic order, or give one to a crystal that really has none."], "structure": {"cell": {"a": 6.245, "b": 10.654, "c": 6.729, "beta": 108.8}, "sites": [["K", "2a", 0, 0, 0], ["K", "4g", 0, 0.3356, 0], ["Pa", "4h", 0, 0.1652, 0.5], ["Np", "2d", 0, 0.5, 0.5], ["N", "4i", 0.2142, 0, 0.6643], ["N", "8j", 0.2147, 0.3373, 0.659]], "relaxed_in": "r²SCAN", "starting_structure": "a calculated one from the Alexandria database"}, "values": {"band_gap_eV": 2.66, "gap_type": "indirect", "least_direct_gap_eV": 2.79, "band_gap_with_spin_orbit_eV": null}, "ground_state": {"method": "r²SCAN", "program": "dft", "energy_above_hull_meV_per_atom": 27, "band_gap_eV": 1.04, "band_gap_with_spin_orbit_eV": 0.89, "magnetic_order": "antiferromagnetic"}, "notes_on_the_results": {"notes": ["HSE06 with spin–orbit coupling isn't set up here for magnets. The change that the coupling makes in r²SCAN would leave a gap of 2.51 eV, but what it does to this partly filled shell there needn't hold in HSE06."]}, "run_times": {"this_property": ["HSE06 single point with band energies, 2 runs (24 atoms, 18 k-points, bands at 7 k-points, spin-polarised): 11 to 18 min each on 16 vCPUs.", "PBEsol+U single point, 2 runs (24 atoms, 8 k-points, spin-polarised): 37 to 80 s each on 4 vCPUs (Intel Xeon).", "PBEsol+U search for the lowest filling of the orbitals (24 atoms, 8 k-points, spin-polarised, light settings): 4.2 min on 4 vCPUs (Intel Xeon).", "Together these used 8.0 vCPU-hours."]}}